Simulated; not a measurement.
{"series": "Knocking Cl, kicked with any ligands of its own, off bare Al(111), along the normal, after a modification (added Cl)", "what_changes": "the coverage, and with it the site", "about": "These values are gathered from the members' own records, and the series may have further members that aren't given here. A pair of members is compared in the methods that have both. The methods disagree on it if two put it in opposite orders, each by more than any stated margin, and it's otherwise too close to tell if one is within that margin. Signs are counted likewise. A percentage is null where the mean size is within the margin. Agreement between methods doesn't show that they're right.", "quantities": [{"quantity": "the least kick that takes it off, in eV", "methods_and_checks": ["Molecular dynamics in r²SCAN in VASP, on few k-points, with each threshold found to within 3%. Where surfaces are compared, each has one site, chosen for its few bonds to the host, and beside a foreign atom if any is. It needn't be the easiest site. A group's atoms all get the same velocity, and the threshold for a recoil of just one of them could be quite different. A sample was searched again in other functionals. Three thresholds in r²SCAN were checked against electron-beam damage. A threshold's largest part is the energy to free an atom, which was checked by 24 elements' cohesive energies, without zero-point or spin–orbit terms. In r²SCAN those are a mean of 0.36 eV (6%) off, and the differences between elements 0.51 eV (25%), of which 94% have the right sign. The three thresholds meet the marks that were set beforehand, but those differences miss theirs, of 20%, so a comparison between elemental solids is rough."], "members": [{"member": "1 in the cell, or 1.2 per nm²: Cl from atom 60, with 1 bond to Al", "note": "Its own record lists doubts.", "r²SCAN": 4.58}, {"member": "3 in the cell, or 3.6 per nm²: Cl from atom 60, with 1 bond to Al", "note": "ClAl leaves.", "r²SCAN": 4.03}, {"member": "4 in the cell, or 4.8 per nm²: Cl from atom 61, with 1 bond to Al", "r²SCAN": 6.35, "PBEsol": 6.28, "RPBE": 4.92}, {"member": "6 in the cell, or 7.3 per nm²: Cl from atom 63, with 1 bond to Al", "note": "Its own record lists doubts.", "r²SCAN": 6.39}, {"member": "9 in the cell, or 10.9 per nm²: Cl from atom 50, with 1 bond to Al", "r²SCAN": 6.55}, {"member": "12 in the cell, or 14.5 per nm²: Cl from atom 66, with 1 bond to Al", "note": "Cl₃Al leaves.", "r²SCAN": 4.14}]}, {"quantity": "the frozen removal energy, in eV", "methods_and_checks": ["In VASP, on few k-points. The energy to take the kicked atoms far away with every atom frozen, theirs and the slab's, as single points on the r²SCAN structure. The slab and the free atoms are each neutral, and each the lowest that a few starting spins led to. The other methods start from r²SCAN's electronic states, and only rVV10 has long-range dispersion. Nothing relaxes, so it's more than a desorption energy. It can't be measured."], "members": [{"member": "1 in the cell, or 1.2 per nm²: Cl from atom 60, with 1 bond to Al", "note": "Its own record lists doubts.", "r²SCAN": 3.54, "r²SCAN+rVV10": 3.63, "PBEsol": 3.74, "RPBE": 3.29}, {"member": "3 in the cell, or 3.6 per nm²: Cl from atom 60, with 1 bond to Al", "r²SCAN": 4.58, "r²SCAN+rVV10": 4.65, "PBEsol": 4.59, "RPBE": 4.19}, {"member": "4 in the cell, or 4.8 per nm²: Cl from atom 61, with 1 bond to Al", "r²SCAN": 5.06, "r²SCAN+rVV10": 5.11, "PBEsol": 5.18, "RPBE": 4.76}, {"member": "6 in the cell, or 7.3 per nm²: Cl from atom 63, with 1 bond to Al", "note": "Its own record lists doubts.", "r²SCAN": 5.05, "r²SCAN+rVV10": 5.39, "PBEsol": 5.27, "RPBE": 4.91}, {"member": "9 in the cell, or 10.9 per nm²: Cl from atom 50, with 1 bond to Al", "r²SCAN": 4.99, "r²SCAN+rVV10": 5.06, "PBEsol": 5.09, "RPBE": 4.68}, {"member": "12 in the cell, or 14.5 per nm²: Cl from atom 66, with 1 bond to Al", "r²SCAN": 5.01, "r²SCAN+rVV10": 5.12, "PBEsol": 5.1, "RPBE": 4.63}], "agreement": {"margin": 0.1, "all methods": {"on_each_member's_sign": {"agree": 6, "disagree": 0}, "on_each_pair's_order": {"agree": 9, "disagree": 0, "too_close_to_tell": 6}}, "r²SCAN+rVV10 against r²SCAN": {"on_each_member's_sign": {"agree": 6, "disagree": 0}, "on_each_pair's_order": {"agree": 9, "disagree": 0, "too_close_to_tell": 6}, "mean_difference": 0.122, "mean_absolute_difference_as_percent_of_the_mean_size": 2.6, "mean_absolute_difference_in_changes_between_members_as_percent_of_their_mean_size": 17.6}, "PBEsol against r²SCAN": {"on_each_member's_sign": {"agree": 6, "disagree": 0}, "on_each_pair's_order": {"agree": 9, "disagree": 0, "too_close_to_tell": 6}, "mean_difference": 0.123, "mean_absolute_difference_as_percent_of_the_mean_size": 2.6, "mean_absolute_difference_in_changes_between_members_as_percent_of_their_mean_size": 15.5}, "RPBE against r²SCAN": {"on_each_member's_sign": {"agree": 6, "disagree": 0}, "on_each_pair's_order": {"agree": 9, "disagree": 0, "too_close_to_tell": 6}, "mean_difference": -0.295, "mean_absolute_difference_as_percent_of_the_mean_size": 6.3, "mean_absolute_difference_in_changes_between_members_as_percent_of_their_mean_size": 18.3}}}]}